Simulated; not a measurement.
{"material": "amorphous Sn₇₄In₂₆ oxide", "family": "amorphous oxide semiconductors", "design": {"base": "Sn", "second": "In", "second_percent": 26, "third": null, "third_percent": 0, "fourth": null, "fourth_percent": 0}, "nominal_atomic_percent": {"In": 9.06, "O": 65.16, "Sn": 25.78}, "method": "One cell of this glass, which learned potentials quenched from the melt and DFT then relaxed. One cell's values scatter about the glass's. Springs kept the hot anions from pairing. So fast a quench leaves more disorder than a real glass has, and the composition may really crystallise or unmix. VASP then calculated the cells in r²SCAN+rVV10 at one k-point, without spin. A cell counts as relaxed if no force is over 0.15 eV/Å. A learned potential proposes how the ions follow a strain or a field, and directions in which it slides are pinned. That can leave one cell's modulus a fifth too high. The moduli are Voigt's averages, an upper bound. Neighbours are counted within 1.32 times the cation's usual distance to its three nearest anions, and their means are over the cations. The mean bond length averages each kind of bond's median. The formation energy is from the elements' crystals and molecules, whose runs had their own cutoff and k-meshes, with no correction. The electrons' responses are plain r²SCAN's. The spectrum is of independent electrons on a finer mesh, with the empty bands raised by HSE06's shift. Tauc's line is fitted where α is 30,000 to 200,000 per cm, and no gap is given where it ends well below the cells' lowest transitions. The index is at 633 nm, from ε∞ in a finite field, with that spectrum's dispersion.", "check_against_measurements": {"summary": "Against measurements on dense films and bulk glasses of oxides and oxynitrides, this method's mean error, and its root-mean-square error in a change, were: density 1% low and 5% (45 cases); Young's modulus 18% low and 21% (29 cases); index 1% high and 3% (34 cases); dielectric constant κ 3% low and 37% (76 cases); Tauc gap 13% low and 23% (31 cases, and 1 with no value). Over amorphous materials of all sorts, they were 1% high and 2% for 50 bond lengths, and 1% high and 13% for 53 coordination numbers. No formation energy or thermal conductivity was compared.", "properties": {"density": {"bar": "met", "least_change_taken_as_resolved": "12%"}, "Young's modulus": {"bar": "missed, with an error in a change of 21% (23% among films), against a bar of 11% and 64% for predicting no change", "least_change_taken_as_resolved": "26%"}, "refractive index": {"bar": "missed, with an error in a change of 4.1% among films, against a bar of 3.5% and 19% for predicting no change", "least_change_taken_as_resolved": "7%"}, "dielectric constant κ": {"bar": "missed, with an error in a change of 37% (45% among films), against a bar of 15% and 90% for predicting no change", "least_change_taken_as_resolved": "57%"}, "mean bond length": {"bar": "missed, with an error in a change of 2.7% among films, against a bar of 2% and 22% for predicting no change", "least_change_taken_as_resolved": "4%"}, "mean coordination number": {"bar": "missed, with an error in a change of 13% (15% among films), against a bar of 10% and 69% for predicting no change", "least_change_taken_as_resolved": "17%"}}}, "atoms_in_the_cell": {"In": 8, "O": 64, "Sn": 26}, "density_g_per_cm3": 6.623, "youngs_modulus_gpa": 130.637, "mean_coordination": 5.765, "mean_bond_length_angstrom": 2.089, "formation_energy_ev_per_atom": -1.759, "bulk_modulus_gpa": 138.342, "shear_modulus_gpa": 48.65, "failures": [], "structure_from_the_learned_potential": {"cubic_cell_side_angstrom": 10.818, "positions_angstrom": {"In": [[3.671, 9.207, 3.886], [6.182, 1.117, 8.655], [2.182, 5.601, 0.991], [10.476, 5.574, 9.097], [8.515, 7.978, 6.099], [0.68, 6.917, 4.042], [1.547, 10.778, 0.991], [8.916, 1.47, 6.361]], "O": [[6.894, 2.59, 10.037], [5.95, 8.73, 6.112], [5.889, 8.377, 0.752], [7.443, 6.786, 4.703], [3.413, 4.273, 10.502], [1.849, 0.631, 5.834], [7.669, 4.097, 4.138], [9.947, 5.544, 4.526], [4.944, 4.955, 4.793], [2.417, 9.426, 7.503], [2.629, 9.372, 10.509], [2.083, 1.058, 2.849], [5.263, 2.276, 5.972], [7.205, 2.783, 1.684], [4.381, 2.092, 8.465], [0.028, 9.645, 2.039], [1.609, 4.011, 2.434], [1.87, 8.704, 4.597], [8.814, 8.668, 10.735], [3.666, 4.667, 7.677], [8.062, 3.424, 6.762], [4.972, 0.018, 3.895], [4.54, 2.923, 2.847], [6.808, 5.681, 1.78], [9.477, 2.259, 0.066], [8.434, 0.458, 2.344], [2.165, 5.636, 4.775], [5.789, 0.402, 1.067], [1.837, 1.993, 8.315], [9.862, 0.618, 7.971], [5.279, 7.402, 8.601], [2.484, 6.925, 8.556], [7.908, 9.64, 4.793], [8.926, 6.137, 7.332], [7.929, 8.398, 8.074], [10.4, 0.188, 4.807], [10.331, 2.303, 2.93], [0.572, 5.631, 7.097], [3.485, 1.03, 0.342], [3.779, 7.423, 6.174], [7.261, 0.362, 7.09], [3.72, 5.663, 2.428], [10.418, 2.766, 5.564], [3.72, 6.836, 0.176], [2.542, 2.932, 5.157], [10.258, 8.419, 4.995], [0.325, 7.355, 10.085], [5.016, 10.147, 9.082], [8.521, 5.653, 9.959], [10.673, 8.885, 7.659], [9.071, 7.692, 2.629], [0.248, 10.335, 9.961], [6.048, 5.306, 9.846], [0.609, 4.702, 10.733], [7.735, 0.072, 9.74], [9.159, 4.571, 1.736], [10.199, 3.603, 8.309], [1.169, 2.041, 0.086], [6.288, 5.66, 6.866], [4.447, 10.753, 6.497], [7.532, 1.508, 4.762], [5.049, 7.725, 3.522], [0.868, 6.938, 1.988], [3.502, 9.926, 1.951]], "Sn": [[4.452, 8.955, 7.521], [7.428, 4.319, 0.261], [8.345, 2.41, 3.242], [0.962, 1.791, 4.37], [6.375, 3.878, 5.775], [10.755, 1.892, 9.218], [0.849, 9.701, 6.032], [3.395, 1.735, 6.695], [5.525, 6.856, 5.298], [4.221, 1.106, 2.309], [4.602, 9.738, 0.172], [10.257, 7.96, 0.998], [9.206, 9.688, 9.073], [7.211, 6.486, 8.566], [2.495, 5.92, 6.733], [3.301, 4.21, 3.721], [4.143, 5.805, 9.297], [8.358, 5.814, 3.204], [7.644, 1.136, 0.56], [9.364, 9.765, 3.451], [1.448, 8.69, 9.086], [0.016, 3.386, 1.288], [3.011, 2.476, 9.882], [5.151, 6.825, 1.67], [9.805, 4.526, 6.367], [6.259, 10.785, 5.409]]}}, "structure_relaxed_by_dft": {"cubic_cell_side_angstrom": 10.804, "positions_angstrom": {"In": [[3.67, 9.208, 3.899], [6.181, 1.125, 8.637], [2.172, 5.612, 0.978], [10.462, 5.571, 9.084], [8.506, 7.959, 6.084], [0.692, 6.906, 4.044], [1.545, 10.76, 0.99], [8.913, 1.462, 6.344]], "O": [[6.878, 2.604, 10.025], [5.927, 8.725, 6.092], [5.905, 8.365, 0.755], [7.428, 6.777, 4.691], [3.4, 4.277, 10.486], [1.843, 0.632, 5.832], [7.669, 4.094, 4.146], [9.936, 5.536, 4.519], [4.941, 4.944, 4.781], [2.405, 9.414, 7.496], [2.634, 9.364, 10.487], [2.084, 1.044, 2.854], [5.263, 2.275, 5.99], [7.181, 2.786, 1.694], [4.367, 2.079, 8.47], [0.013, 9.637, 2.022], [1.606, 4.003, 2.432], [1.868, 8.693, 4.603], [8.79, 8.614, 10.683], [3.668, 4.646, 7.662], [8.053, 3.411, 6.758], [4.974, 0.03, 3.889], [4.536, 2.913, 2.846], [6.797, 5.665, 1.783], [9.457, 2.255, 0.068], [8.429, 0.458, 2.334], [2.172, 5.626, 4.766], [5.789, 0.395, 1.062], [1.822, 1.998, 8.302], [9.873, 0.607, 7.948], [5.27, 7.402, 8.592], [2.476, 6.903, 8.545], [7.891, 9.622, 4.785], [8.908, 6.129, 7.322], [7.904, 8.394, 8.052], [10.377, 0.192, 4.798], [10.318, 2.309, 2.932], [0.571, 5.623, 7.08], [3.482, 1.043, 0.349], [3.77, 7.409, 6.17], [7.264, 0.354, 7.083], [3.716, 5.652, 2.412], [10.416, 2.768, 5.559], [3.721, 6.85, 0.171], [2.547, 2.932, 5.155], [10.245, 8.405, 4.986], [0.349, 7.326, 10.089], [5.023, 10.134, 9.068], [8.514, 5.647, 9.951], [10.651, 8.857, 7.646], [9.033, 7.692, 2.616], [0.239, 10.293, 9.959], [6.039, 5.301, 9.844], [0.618, 4.681, 10.706], [7.747, 0.09, 9.721], [9.154, 4.576, 1.723], [10.177, 3.599, 8.299], [1.158, 2.027, 0.092], [6.276, 5.658, 6.867], [4.437, 10.747, 6.483], [7.511, 1.505, 4.752], [5.034, 7.715, 3.515], [0.849, 6.92, 1.99], [3.505, 9.898, 1.95]], "Sn": [[4.441, 8.951, 7.51], [7.422, 4.319, 0.264], [8.334, 2.408, 3.241], [0.965, 1.795, 4.365], [6.368, 3.879, 5.777], [10.728, 1.897, 9.206], [0.841, 9.692, 6.029], [3.389, 1.74, 6.692], [5.513, 6.847, 5.288], [4.222, 1.097, 2.299], [4.605, 9.709, 0.169], [10.232, 7.951, 0.992], [9.188, 9.673, 9.047], [7.201, 6.492, 8.562], [2.495, 5.902, 6.723], [3.299, 4.207, 3.709], [4.143, 5.8, 9.285], [8.352, 5.808, 3.198], [7.63, 1.141, 0.561], [9.34, 9.751, 3.442], [1.444, 8.671, 9.079], [0.018, 3.383, 1.289], [2.998, 2.476, 9.875], [5.15, 6.819, 1.671], [9.786, 4.522, 6.353], [6.256, 10.769, 5.405]]}}, "run_times": ["melt and quench on the learned potential PET-MAD-S 1.6 (with VASP's single points, to correct its pressure), 6 runs (98 to 103 atoms): 2,966 to 4,654 s each on 16 vCPUs (AMD EPYC, Intel Xeon).", "r²SCAN+rVV10 relaxation in VASP, 6 runs (98 to 103 atoms): 396 to 916 s each on 16 vCPUs (AMD EPYC, Intel Xeon).", "r²SCAN response to a field in VASP, 4 runs (98 to 103 atoms): 2,273 to 3,498 s each on 16 vCPUs (AMD EPYC, Intel Xeon).", "r²SCAN+rVV10 force constants in VASP, 4 runs (98 to 103 atoms): 823 to 1,563 s each on 16 vCPUs (AMD EPYC, Intel Xeon).", "r²SCAN+rVV10 elastic constants in VASP, 6 runs (98 to 103 atoms): 1,155 to 2,361 s each on 16 vCPUs (AMD EPYC, Intel Xeon).", "HSE06 levels in VASP, 4 runs (98 to 103 atoms): 221 to 434 s each on 16 vCPUs (AMD EPYC, Intel Xeon).", "r²SCAN optical spectrum in VASP, 4 runs (98 to 103 atoms): 1,200 to 1,912 s each on 16 vCPUs (AMD EPYC)."]}